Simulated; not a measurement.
{"material": "amorphous La₆₉Sr₃₁ oxide", "family": "amorphous high-κ oxides", "design": {"base": "La", "second": "Sr", "second_percent": 31, "third": null, "third_percent": 0, "fourth": null, "fourth_percent": 0, "nitrogen": 0}, "nominal_atomic_percent": {"La": 29.42, "O": 57.36, "Sr": 13.22}, "method": "One cell of this glass, which learned potentials quenched from the melt and DFT then relaxed. One cell's values scatter about the glass's. Springs kept the hot anions from pairing. So fast a quench leaves more disorder than a real glass has, and the composition may really crystallise or unmix. VASP then calculated the cells in r²SCAN+rVV10 at one k-point, without spin. A cell counts as relaxed if no force is over 0.15 eV/Å. A learned potential proposes how the ions follow a strain or a field, and directions in which it slides are pinned. That can leave one cell's modulus a fifth too high. The moduli are Voigt's averages, an upper bound. Neighbours are counted within 1.32 times the cation's usual distance to its three nearest anions, and their means are over the cations. The mean bond length averages each kind of bond's median. The formation energy is from the elements' crystals and molecules, whose runs had their own cutoff and k-meshes, with no correction. The electrons' responses are plain r²SCAN's. The spectrum is of independent electrons on a finer mesh, with the empty bands raised by HSE06's shift. Tauc's line is fitted where α is 30,000 to 200,000 per cm, and no gap is given where it ends well below the cells' lowest transitions. The index is at 633 nm, from ε∞ in a finite field, with that spectrum's dispersion.", "check_against_measurements": {"summary": "Against measurements on dense films and bulk glasses of oxides and oxynitrides, this method's mean error, and its root-mean-square error in a change, were: density 1% low and 5% (45 cases); Young's modulus 18% low and 21% (29 cases); index 1% high and 3% (34 cases); dielectric constant κ 3% low and 37% (76 cases); Tauc gap 13% low and 23% (31 cases, and 1 with no value). Over amorphous materials of all sorts, they were 1% high and 2% for 50 bond lengths, and 1% high and 13% for 53 coordination numbers. No formation energy or thermal conductivity was compared.", "properties": {"density": {"bar": "met", "least_change_taken_as_resolved": "12%"}, "Young's modulus": {"bar": "missed, with an error in a change of 21% (23% among films), against a bar of 11% and 64% for predicting no change", "least_change_taken_as_resolved": "26%"}, "refractive index": {"bar": "missed, with an error in a change of 4.1% among films, against a bar of 3.5% and 19% for predicting no change", "least_change_taken_as_resolved": "7%"}, "dielectric constant κ": {"bar": "missed, with an error in a change of 37% (45% among films), against a bar of 15% and 90% for predicting no change", "least_change_taken_as_resolved": "57%"}, "Tauc gap": {"bar": "missed, with an error in a change of 23%, against a bar of 9% and 39% for predicting no change", "least_change_taken_as_resolved": "26%"}, "mean bond length": {"bar": "missed, with an error in a change of 2.7% among films, against a bar of 2% and 22% for predicting no change", "least_change_taken_as_resolved": "4%"}, "mean coordination number": {"bar": "missed, with an error in a change of 13% (15% among films), against a bar of 10% and 69% for predicting no change", "least_change_taken_as_resolved": "17%"}}}, "known_limit": "In the comparison with measurements, five of nine films with much La or Zr had a calculated κ of 1.6 to 1.8 times the measured one, though two of LaLuO₃ had a third too little. So a rise in κ that comes from adding either may not be real.", "atoms_in_the_cell": {"La": 30, "O": 59, "Sr": 14}, "density_g_per_cm3": 5.687, "youngs_modulus_gpa": 65.977, "mean_coordination": 5.864, "mean_bond_length_angstrom": 2.455, "formation_energy_ev_per_atom": -3.427, "bulk_modulus_gpa": 71.542, "shear_modulus_gpa": 24.503, "failures": [], "structure_from_the_learned_potential": {"cubic_cell_side_angstrom": 12.291, "positions_angstrom": {"La": [[1.999, 2.737, 5.729], [2.679, 5.528, 11.928], [1.719, 11.758, 12.092], [0.013, 8.962, 8.438], [8.827, 4.231, 3.631], [12.131, 5.785, 5.283], [6.598, 3.245, 9.158], [11.683, 8.529, 11.99], [12.171, 11.974, 6.136], [8.628, 10.768, 0.275], [11.406, 11.029, 2.613], [5.003, 1.229, 12.013], [9.816, 8.935, 5.673], [6.758, 6.851, 5.084], [6.024, 10.146, 3.742], [5.754, 3.299, 5.196], [0.33, 5.768, 8.663], [6.162, 6.742, 10.381], [3.424, 8.998, 9.723], [3.811, 5.845, 7.549], [8.635, 0.624, 6.243], [5.158, 0.35, 6.793], [11.968, 5.653, 1.948], [8.829, 1.959, 12.143], [8.565, 7.604, 1.94], [2.68, 12.002, 3.354], [11.472, 2.087, 3.006], [6.466, 11.567, 9.828], [2.014, 8.602, 2.338], [2.589, 2.817, 1.816]], "O": [[3.404, 2.969, 11.861], [10.28, 6.164, 3.794], [4.299, 10.682, 8.056], [10.434, 11.072, 4.783], [8.515, 0.132, 10.65], [7.257, 5.986, 3.0], [10.161, 9.902, 10.918], [1.232, 6.879, 3.651], [0.595, 0.674, 10.437], [1.858, 5.055, 6.482], [3.948, 9.943, 2.434], [4.758, 4.718, 9.407], [3.436, 0.641, 1.332], [3.587, 2.936, 3.975], [6.781, 12.166, 4.82], [6.769, 9.269, 10.263], [7.939, 8.724, 4.21], [4.946, 7.595, 8.468], [9.779, 0.205, 1.504], [1.178, 7.131, 0.622], [5.145, 1.302, 9.516], [8.216, 7.793, 7.0], [10.242, 3.531, 1.525], [7.118, 9.496, 1.595], [9.481, 1.958, 4.319], [1.254, 10.232, 3.939], [3.959, 11.588, 5.124], [7.153, 11.503, 7.706], [3.975, 11.228, 11.119], [3.772, 5.099, 1.585], [6.841, 3.0, 11.577], [10.453, 6.761, 0.631], [10.201, 2.93, 10.624], [6.979, 2.116, 7.017], [7.818, 5.318, 9.359], [1.071, 4.275, 0.807], [0.732, 10.11, 1.078], [1.222, 10.507, 7.292], [1.242, 9.902, 10.308], [0.524, 3.886, 3.77], [11.002, 7.073, 9.848], [4.152, 7.565, 11.456], [7.713, 4.726, 5.627], [4.863, 5.45, 5.514], [6.848, 3.066, 2.986], [1.32, 1.397, 7.486], [6.816, 0.107, 0.638], [10.568, 0.755, 7.466], [11.296, 4.503, 7.263], [4.1, 2.617, 6.901], [0.627, 1.045, 1.415], [10.384, 10.038, 7.771], [5.13, 8.651, 5.256], [7.473, 6.436, 12.276], [10.231, 9.459, 1.566], [2.051, 7.443, 8.477], [1.166, 4.164, 9.96], [0.854, 0.953, 4.437], [11.473, 7.504, 6.704]], "Sr": [[11.67, 2.503, 8.562], [6.155, 4.687, 1.24], [10.615, 11.868, 9.633], [7.718, 0.866, 2.853], [9.125, 5.548, 7.379], [0.055, 2.672, 11.73], [6.23, 9.249, 7.37], [3.116, 5.414, 3.878], [9.026, 8.589, 9.289], [9.487, 5.352, 11.221], [5.136, 9.59, 0.328], [2.256, 11.954, 8.855], [3.109, 2.832, 9.348], [2.94, 9.574, 5.92]]}}, "structure_relaxed_by_dft": {"cubic_cell_side_angstrom": 12.277, "positions_angstrom": {"La": [[2.023, 2.725, 5.736], [2.662, 5.534, 11.919], [1.717, 11.731, 12.072], [12.272, 8.962, 8.473], [8.802, 4.239, 3.588], [12.12, 5.773, 5.327], [6.6, 3.233, 9.142], [11.669, 8.536, 11.993], [12.197, 11.898, 6.112], [8.582, 10.732, 0.214], [11.336, 11.087, 2.575], [5.014, 1.209, 11.986], [9.817, 8.907, 5.65], [6.735, 6.845, 5.079], [6.028, 10.143, 3.726], [5.765, 3.288, 5.174], [0.298, 5.742, 8.695], [6.161, 6.736, 10.358], [3.399, 8.977, 9.697], [3.795, 5.816, 7.568], [8.666, 0.579, 6.18], [5.187, 0.363, 6.776], [11.954, 5.659, 1.965], [8.833, 1.948, 12.09], [8.536, 7.607, 1.93], [2.64, 11.997, 3.349], [11.494, 2.139, 3.019], [6.438, 11.529, 9.772], [1.968, 8.617, 2.409], [2.619, 2.809, 1.796]], "O": [[3.44, 2.974, 11.867], [10.283, 6.162, 3.828], [4.354, 10.676, 8.06], [10.375, 11.111, 4.77], [8.498, 0.147, 10.606], [7.215, 5.984, 2.989], [10.16, 9.887, 10.837], [1.234, 6.909, 3.746], [0.651, 0.705, 10.41], [1.833, 5.021, 6.533], [3.917, 9.921, 2.452], [4.764, 4.725, 9.43], [3.432, 0.621, 1.309], [3.595, 2.887, 3.965], [6.738, 12.19, 4.779], [6.797, 9.248, 10.245], [7.933, 8.722, 4.208], [4.94, 7.591, 8.43], [9.737, 0.209, 1.416], [1.161, 7.134, 0.672], [5.122, 1.287, 9.493], [8.217, 7.767, 6.971], [10.257, 3.573, 1.523], [7.082, 9.471, 1.578], [9.461, 1.965, 4.253], [1.206, 10.257, 4.025], [3.881, 11.627, 5.159], [7.199, 11.467, 7.661], [3.962, 11.2, 11.087], [3.759, 5.095, 1.598], [6.844, 2.973, 11.551], [10.434, 6.764, 0.655], [10.214, 2.932, 10.569], [7.013, 2.102, 7.004], [7.819, 5.319, 9.35], [1.06, 4.244, 0.841], [0.712, 10.128, 1.131], [1.26, 10.471, 7.353], [1.232, 9.869, 10.357], [0.549, 3.92, 3.82], [10.994, 7.058, 9.885], [4.134, 7.551, 11.418], [7.709, 4.727, 5.598], [4.838, 5.433, 5.503], [6.844, 3.065, 2.935], [1.339, 1.369, 7.461], [6.794, 0.062, 0.619], [10.593, 0.752, 7.406], [11.286, 4.47, 7.27], [4.123, 2.657, 6.915], [0.597, 1.005, 1.44], [10.392, 10.044, 7.706], [5.132, 8.673, 5.238], [7.469, 6.42, 12.261], [10.179, 9.49, 1.52], [2.014, 7.413, 8.511], [1.22, 4.195, 10.016], [0.827, 0.976, 4.432], [11.423, 7.465, 6.769]], "Sr": [[11.684, 2.473, 8.529], [6.131, 4.682, 1.215], [10.569, 11.858, 9.564], [7.708, 0.867, 2.81], [9.116, 5.518, 7.364], [0.049, 2.665, 11.724], [6.24, 9.23, 7.351], [3.089, 5.392, 3.874], [9.029, 8.545, 9.248], [9.475, 5.334, 11.241], [5.095, 9.573, 0.336], [2.323, 11.961, 8.84], [3.115, 2.833, 9.36], [2.943, 9.556, 5.917]]}}, "run_times": ["melt and quench on the learned potential PET-MAD-S 1.6 (with VASP's single points, to correct its pressure), 6 runs (101 to 103 atoms): 8,619 to 22,891 s each on 4 vCPUs (AMD EPYC).", "r²SCAN+rVV10 relaxation in VASP, 5 runs (101 to 103 atoms): 791 to 1,889 s each on 16 vCPUs (AMD EPYC, Intel Xeon).", "r²SCAN response to a field in VASP, 3 runs (101 to 103 atoms): 4,173 to 5,760 s each on 16 vCPUs (AMD EPYC).", "r²SCAN+rVV10 force constants in VASP, 3 runs (101 to 103 atoms): 1,142 to 1,441 s each on 16 vCPUs (Intel Xeon).", "r²SCAN+rVV10 elastic constants in VASP, 5 runs (101 to 103 atoms): 2,040 to 2,819 s each on 16 vCPUs (AMD EPYC, Intel Xeon).", "HSE06 levels in VASP, 3 runs (101 to 103 atoms): 634 to 954 s each on 16 vCPUs (AMD EPYC).", "r²SCAN optical spectrum in VASP, 3 runs (101 to 103 atoms): 1,880 to 2,337 s each on 16 vCPUs (AMD EPYC).", "r²SCAN response to a field in VASP (again, by damped steps, as the Born charges had missed their sum rule), 2 runs (101 to 103 atoms): 6,143 to 6,971 s each on 16 vCPUs (AMD EPYC)."]}